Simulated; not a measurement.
{"formula": "Mg2ZnMoO6", "space_group": "R3", "property": "effective masses", "method": {"name": "r²SCAN without spin–orbit coupling or phonons, as the bare bands' conductivity masses, averaged over each edge's carriers at 300 K", "program": "The DFT code and BoltzTraP2 26.3.1", "known_error": "In our tests against HSE06 with spin–orbit coupling, r²SCAN's mean masses were 8% off for the electrons of 12 semiconductors and 13% off for the holes of nine, which were mostly too light."}, "notes": ["A carrier's mass is the harmonic mean over directions.", "The distance to the next band is the least at one k-point, among the states within 0.1 eV of the edge.", "Coordinates of k are in the reciprocal axes of the conventional cell.", "The remaining notes are on the crystal's structure and ground state.", "The gap in r²SCAN is typically 20 to 30% too narrow, by our tests."], "structure": {"cell": {"a": 5.165, "c": 14.15}, "sites": [["Mg", "3a", 0, 0, 0], ["Mg", "3a", 0, 0, 0.4951], ["Zn", "3a", 0, 0, 0.7503], ["Mo", "3a", 0, 0, 0.2918], ["O", "9b", 0.021, 0.3426, 0.9049], ["O", "9b", 0.0477, 0.6746, 0.0602]], "relaxed_in": "r²SCAN", "starting_structure": "a calculated one from the Alexandria database"}, "values": {"electron_mass_mₑ": 2.6, "electron_masses_by_direction_mₑ": {"in the ab plane": 1.9, "along c": 16}, "electron_density_of_states_mass_mₑ": 5.7, "effective_density_of_conduction_states_at_300_K_per_cm3": 3.4e+20, "conduction_bottom_at": "zone-boundary point k = (0, 0, 1.5)", "distance_to_the_next_conduction_band_eV": 0.26, "hole_mass_mₑ": 1.9, "hole_masses_by_direction_mₑ": {"in the ab plane": 1.3, "along c": 17}, "hole_density_of_states_mass_mₑ": 3.6, "effective_density_of_valence_states_at_300_K_per_cm3": 1.7e+20, "valence_top_at": "near k = (0, 0, 0.71)", "distance_to_the_next_valence_band_eV": 0.0}, "ground_state": {"method": "r²SCAN", "program": "dft", "energy_above_hull_meV_per_atom": 47, "magnetic_order": "none"}, "run_times": {"this_property": ["r²SCAN single point with band energies (10 atoms, 98 k-points, bands at 78 k-points): 13 s on 4 vCPUs (AMD EPYC).", "r²SCAN single point with band energies, 4 runs (10 atoms, 98 k-points): from 11 s (bands at 297 k-points) to 14 s (bands at 320 k-points) on 16 vCPUs (AMD EPYC), summing to 48 s.", "BoltzTraP2, band interpolation and Boltzmann transport (10 atoms, 5 bands, 607 irreducible k-points): 13 s on 4 vCPUs (AMD EPYC).", "Together these used 15 vCPU-minutes."]}}